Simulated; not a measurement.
{"formula": "Y3Mg2VS8", "space_group": "R-3m", "property": "effective masses", "method": {"name": "r²SCAN without spin–orbit coupling or phonons, as the bare bands' conductivity masses, averaged over each edge's carriers at 300 K", "program": "The DFT code and BoltzTraP2 26.3.1"}, "notes": ["A carrier's mass is the harmonic mean over directions.", "The distance to the next band is the least at one k-point, among the states within 0.1 eV of the edge.", "The masses are averaged over magnetic domains.", "The moments are held in their order, which a real crystal may have lost at 300 K. Another order, even of nearly the same energy, can halve or double a heavy mass.", "The remaining notes are on the crystal's structure and ground state.", "r²SCAN can choose the wrong magnetic order, or give one to a crystal that really has none."], "caution": "Some of these results are doubtful; see the notes after them.", "structure": {"cell": {"a": 7.77, "c": 18.723}, "sites": [["Y", "9d", 0.5, 0, 0.5], ["Mg", "6c", 0, 0, 0.3749], ["V", "3a", 0, 0, 0], ["S", "6c", 0, 0, 0.2457], ["S", "18h", 0.1541, 0.8459, 0.0778]], "relaxed_in": "r²SCAN", "starting_structure": "a calculated one from the Materials Project"}, "values": {"electron_mass_mₑ": 3.2, "electron_masses_by_direction_mₑ": {"in the ab plane": 3.9, "along c": 2.4}, "electron_density_of_states_mass_mₑ": 2.5, "effective_density_of_conduction_states_at_300_K_per_cm3": 1e+20, "distance_to_the_next_conduction_band_of_its_spin_eV": 1.0, "hole_mass_mₑ": 7.7, "hole_masses_by_direction_mₑ": {"in the ab plane": 8.3, "along c": 6.8}, "hole_density_of_states_mass_mₑ": 6.7, "effective_density_of_valence_states_at_300_K_per_cm3": 4.3e+20, "distance_to_the_next_valence_band_of_its_spin_eV": 0.06}, "ground_state": {"method": "r²SCAN", "program": "dft", "energy_above_hull_meV_per_atom": 58, "magnetic_order": "antiferromagnetic"}, "notes_on_the_results": {"notes": ["HSE06 puts a band edge in another valley, so the masses may differ from these.", "The gap of these bands, 0.70 eV, is well under HSE06's, 2.18, but HSE06 can overstate the gaps of such compounds, so either may be the nearer.", "The magnetic cell is twice as large as the crystal's primitive cell. That folds the bands, so the next band can be the same one, brought from another wavevector.", "The remaining notes are on the crystal's structure and ground state.", "In its magnetic order, a distortion strains the crystal by up to 0.3% and shifts atoms by up to 0.02 Å, which is averaged out in the structure that is given.", "Without a U, the gap in r²SCAN of a compound with moments on an open d shell can be several times too narrow."], "on_the_method": {"known_error": "We have no test on magnets or on bands as narrow as its electrons' and holes', whose masses depend strongly on the functional, and whose real carriers often hop as small polarons."}}, "run_times": {"this_property": ["r²SCAN single point with band energies, 6 runs (28 atoms, 64 k-points, spin-polarised): from 43 s (bands at 1 k-point) to 2.5 min (bands at 320 k-points) on 16 vCPUs (AMD EPYC), summing to 8.8 min.", "BoltzTraP2, band interpolation and Boltzmann transport (28 atoms, 8 bands, 218 irreducible k-points): 5 s on 4 vCPUs (AMD EPYC).", "Together these used 2.4 vCPU-hours."]}}